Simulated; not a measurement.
{"formula": "ScAg", "space_group": "Pm-3m", "property": "a calculation that gave no result", "of": {"calculation": "a search for hops in a learned potential", "settings": {"ion": "Ag", "by": "vacancy"}}, "method": {"name": "a search for hops in a learned potential, for the crystal as relaxed in r²SCAN", "program": "UPET 0.3.1, and the DFT code"}, "structure": {"cell": {"a": 3.415}, "sites": [["Sc", "1a", 0, 0, 0], ["Ag", "1b", 0.5, 0.5, 0.5]], "relaxed_in": "r²SCAN", "starting_structure": "a measured one from the Crystallography Open Database"}, "ground_state": {"method": "r²SCAN", "program": "dft", "energy_above_hull_meV_per_atom": 0, "magnetic_order": "none"}, "notes_on_the_results": {"notes": ["No barrier is given for Ag by vacancies, since the lowest path that was found between Ag's own sites needs a hop of 3.42 Å, while Sc's lie 2.96 Å from them, so that a cycle of jumps through those, which isn't tried, may be lower. So DFT had no sound path to calculate. The search ran in the learned potential PET-MAD, in a supercell of 54 atoms that repeats every 10.2 Å, with the crystal's lattice held. The vacancy and its saddles were then relaxed again in a cell of 216 atoms (17.8 Å), whose energies are given. Energies are counted from the vacancy's lowest form. The lowest hop is one of 3.42 Å along ⟨100⟩, with its saddle at 2.13 eV. Of 2 candidate hops, 1 was followed to a saddle. As the potential relaxes them, without DFT, the hops that it followed to a saddle cross the crystal in all three directions at 2.13 eV, which fails a check and may be far off. That figure doesn't count as a value. Every barrier, place, length and energy here, but the perfect crystal's, comes from structures that the learned potential relaxed and DFT didn't. Within one search, any second potential only recalculates the energies, with no atom moved, and its figures aren't given here."]}, "run_times": {"this_calculation": ["The learned potential PET-MAD, relaxations and nudged elastic bands for a vacancy's hops, then single points of the smaller cell in PET-OMat (53 atoms, at least 1 path, minima and saddles relaxed again with 215 atoms): 95 s on 16 vCPUs (AMD EPYC)."]}}